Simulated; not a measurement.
{"formula": "NiIr3", "space_group": "Cmmm", "property": "optical response and colour of a metal", "method": {"name": "r²SCAN", "program": "dft", "known_error": "In our tests on 21 metals, its reflectance near 633 nm missed the measured one by 4 percentage points in the median, but by 19 to 28 in copper, TiN and AuAl₂, and in an earlier test by 38 in VN."}, "notes": ["The spectrum is that of independent particles, without local fields or spin–orbit coupling. The free electrons' damping isn't calculated, but taken as 0.1 eV. The transitions between bands are smeared by 0.1 eV, and their lifetimes, which would smooth peaks and dips, are left out.", "A reflectance is a flat surface's at normal incidence, and the colour is that of its mirror reflection in daylight. They and ε are means over polarisations. The film is free-standing and has that mean ε, and the sunlight is AM1.5G. The sphere is far smaller than the wavelength, and a value for a range is a mean over photon energy.", "These are the figures of the magnetic order that is given, and can change much with that order. The plasma energy and colour can be far off if the moments are false.", "The lowest plasmon is taken as the first energy at which ε₁ rises through zero with an ε₂ under 2, or under 5 if that zero is sharp.", "The remaining notes are on the crystal's structure and ground state.", "r²SCAN can give a metal moments that are too large, or that the real one lacks, and can choose the wrong order."], "structure": {"cell": {"a": 5.33, "b": 7.597, "c": 2.683}, "sites": [["Ni", "2a", 0, 0, 0], ["Ir", "2b", 0.5, 0, 0], ["Ir", "4f", 0.25, 0.25, 0.5]], "relaxed_in": "r²SCAN", "starting_structure": "a calculated one from the Alexandria database"}, "values": {"unscreened_plasma_energy_of_free_electrons_eV": 7.89, "least_unscreened_plasma_energy_over_polarisations_eV": 7.47, "polarisation_of_plasmon_and_onset": "along c", "lowest_plasmon_eV": null, "interband_onset_eV": null, "reflectance_percent": {"450 nm": 70, "550 nm": 74, "633 nm": 75, "650 nm": 76}, "permittivity_at_633_nm": {"ε1": -23, "ε2": 32}, "interband_ε2": {"0.5 eV": 147, "0.75 eV": 98, "1 eV": 58, "1.25 eV": 46, "1.5 eV": 43, "2 eV": 30, "3 eV": 17, "5 eV": 6.6}, "plasmonic_quality_−ε1/ε2_at_633_nm": 0.73, "colour_CIELAB": {"L*": 89, "a*": 0, "b*": 3, "C*": 3}, "sunlight_absorbed_by_an_opaque_piece_percent": 22, "daylight_through_a_10_nm_film_percent": 12, "width_of_hyperbolic_range_eV": 0.0, "absorption_of_a_small_sphere_in_water_um2_per_um3": {"400 to 700 nm": 8.9, "700 to 1350 nm": 2.1}, "mean_interband_ε2_from_800_to_2500_nm": 73}, "ground_state": {"method": "r²SCAN", "program": "dft", "energy_above_hull_meV_per_atom": 51, "magnetic_order": "ferromagnetic"}, "notes_on_the_results": {"notes": ["The free electrons' plasma energy is 7.89 eV (7.5 along a, 7.5 along b and 8.6 along c). The plasmon is given for light polarised along c, where the crystal conducts best. That polarisation's ε₁ first rises through zero at 7.72 eV, but with an ε₂ of 3.6 that is too damped to count as a plasmon. With such a loss a zero counts only if its width is under a fifth of its energy, and this one's width is 7.18 eV. That polarisation has no plasmon up to 24 eV.", "For light polarised along c, the ε₂ of the transitions between bands is already over 1 at 0.3 eV, the lowest energy that is looked at, so no onset is given.", "The absorption of a small sphere of it in water has no strong, clear peak between 0.5 and 5 eV, but rises to 71 μm² per μm³ by 5 eV. The sphere's plasmon needs ε₁ near −3.5 and a small ε₂.", "From 7.32 eV to 7.42 eV, ε₁ is negative for one polarisation and positive for another, and that is the widest of several such stretches. But to count as hyperbolic it has to be larger in size than ε₂ in both, and no such range is 0.05 eV wide. Within that stretch it comes nearest at 7.36 eV, where ε is 0.04 + 3.8i along a, −0.49 + 3.5i along b and −0.47 + 3.5i along c.", "The remaining notes are on the crystal's structure and ground state.", "Another structure of this formula, one from the Materials Project in space group I4/mmm, lies 32 meV per atom below the crystal."]}, "run_times": {"this_property": ["r²SCAN single point with independent-particle optics (4 atoms, 3,920 k-points, 980-point k-mesh for the optics, 75 bands, k·p interpolation between the k-points, spin-polarised): 48 s on 16 vCPUs (AMD EPYC)."]}}